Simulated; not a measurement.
{"formula": "Ti2Mn2Fe2GaAl", "space_group": "P-4m2", "property": "magnetic moments under pressure", "method": {"name": "r²SCAN, from cells of slightly less and more volume with the shape and atoms relaxed, at 0 K", "program": "our DFT code", "known_error": "In our tests of r²SCAN on three strongly magnetic metals, the net moment's fall with pressure was within 12% of the measured one in two of them, but three times too small in YFe₂, and in 29 crystals whose d ln m/d ln V was 1 or more, another meta-GGA found no magnetic order in half, and typically differed by a factor of two in the rest."}, "notes": ["The remaining notes are on the crystal's structure and ground state.", "r²SCAN puts the magnetic metals Cr, Fe and Co too low in energy beside many of their compounds, so one that has been made can seem unstable, most of all where that element is among its competing phases.", "r²SCAN can give a metal moments that are too large, or that the real one lacks, and can choose the wrong order."], "structure": {"cell": {"a": 4.258, "c": 6.047}, "sites": [["Ti", "1a", 0, 0, 0], ["Ti", "1c", 0.5, 0.5, 0.5], ["Mn", "2g", 0, 0.5, 0.25], ["Fe", "2g", 0, 0.5, 0.7492], ["Ga", "1b", 0.5, 0.5, 0], ["Al", "1d", 0, 0, 0.5]], "relaxed_in": "r²SCAN", "starting_structure": "a calculated one from the Open Quantum Materials Database"}, "values": {"log_moment_slope_with_log_volume": 1.32, "hydrostatic_bulk_modulus_GPa": 109}, "ground_state": {"method": "r²SCAN", "program": "our DFT code", "energy_above_hull_meV_per_atom": 27, "magnetic_order": "ferrimagnetic"}, "repeats": [{"of": "a calculation under pressure", "report": ["This is VASP's calculation of the response to pressure, in r²SCAN, after the crystal was relaxed again.", "Under pressure: with 2% less and more volume (steps of 0.02 in ln V), and the shape and atoms relaxed, in the same magnetic order, the pressure changes by +2.24 and −2.08 GPa, which is a bulk modulus of 108 GPa.", "The integral of the spin density's size, which is 1.86 μB per atom, changes by −2.68% when squeezed and by +2.54% when stretched, so d ln m/d ln V is 1.31. The net moment changes by −0.163 and +0.176 μB per formula unit.", "To allow for noise, this repeat takes a kink 1.5 times as large as a first run would. It may leave a strained cell's shape less fully relaxed."], "run_times": {"this_calculation": ["The learned potential PET-OMat, finite-difference Hessian to precondition DFT's relaxation, 4 runs (8 atoms): 8 to 10 s each on 4 vCPUs (AMD EPYC), summing to 36 s."]}}], "notes_on_the_results": {"notes": ["With 2% less and more volume (steps of 0.02 in ln V), and the shape and atoms relaxed, in the same magnetic order, the pressure changes by +2.28 and −2.08 GPa, which is a bulk modulus of 109 GPa. Each 1% of volume changes a by 0.35% and c by 0.30%.", "The integral of the spin density's size, which is 1.85 μB per atom, changes by −2.70% when squeezed and by +2.57% when stretched, so d ln m/d ln V is 1.32. The net moment changes by −0.157 and +0.174 μB per formula unit."]}, "run_times": {"this_property": ["Our DFT code, r²SCAN relaxation in a fixed cell, 7 runs (8 atoms, 768 k-points, spin-polarised): from 14 s (1 step) to 29 s (4 steps) on 16 vCPUs, summing to 2.4 min."]}}